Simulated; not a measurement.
{"formula": "Sr3Al3TaSi2O14", "space_group": "P321", "property": "lattice thermal conductivity", "of": {"temperature_K": 600}, "method": {"name": "the phonons' Boltzmann equation with three-phonon, four-phonon and isotope scattering, and wave-like tunnelling between branches, on forces from r²SCAN", "program": "The DFT code, phono3py 4.13 and FourPhonon 1.3, with our own scripts for the force constants", "known_error": "In our test of r²SCAN near 300 K on 7 crystals with such strongly damped phonons, it was typically a factor of 1.4 from the measured value, and mostly too low."}, "notes": ["The crystal is taken as perfectly ordered, and any mixing of its elements on one kind of site, as in a solid solution, would usually lower the conductivity, and greatly if their masses differ widely.", "The conductivity is a mean over directions, for the perfect lattice as it is at 0 K, whether or not that survives to this temperature.", "The force constants were fitted to the forces in 62 randomly displaced supercells, with Born charges found by perturbation theory with r²SCAN.", "The strongest bonds set the cubic forces' share, which says little of a loosely held atom.", "The carriers' medians are weighted by the heat that each mode carries, and that of the free path needn't be the product of the other two. These medians follow whichever modes still carry the heat, so more scattering can raise them.", "Branches are counted from the lowest at each wavevector.", "The phonons' mesh has 225 wavevectors, and a listed mode's share of the heat is that of all its equivalent wavevectors together. The modes nearest Γ also stand for the longer waves that the mesh misses, so their shares, and those of the lowest frequencies, depend on the mesh. The four-phonon rates are sampled at random, so the lifetime and share of a mode that is scattered mostly that way can be far off.", "Tunnelling between branches is in the conductivity, and is left out of the shares of the heat and of the medians.", "The grains' walls are taken to scatter every phonon. The values by axis within one grain have the bulk crystal's tunnelling.", "An element's sites are numbered in the order in which the structure lists them.", "Wavevectors q are in the reciprocal axes of the conventional cell.", "The values leave out spin–orbit coupling.", "The remaining notes are on the crystal's structure and ground state.", "In a wide-gap oxide of Ti, V, Nb, Ta, Mo or W, the gap in r²SCAN is typically 0 to 15% below the measured edge of absorption, by our tests."], "caution": "Some of these results are doubtful; see the notes after them.", "values": {"conductivity_W_per_m_K": 1.7, "conductivity_by_axis_W_per_m_K": {"a": 1.6, "b": 1.6, "c": 2.0}, "isotopically_pure_conductivity_W_per_m_K": 1.7, "conductivity_in_100_nm_grains_W_per_m_K": 1.6, "conductivity_by_axis_within_one_100_nm_grain_W_per_m_K": {"a": 1.5, "b": 1.5, "c": 1.9}, "frequency_below_which_heat_is_carried_in_100_nm_grains_cm-1": {"50%": 72, "90%": 477}, "percent_of_heat_by_the_lowest_three_branches_in_100_nm_grains": 59, "lattice_thermal_diffusivity_mm2_per_s": 0.6, "isochoric_heat_capacity_MJ_per_m3_K": 2.89, "heat_carriers": {"median_free_path_nm": 5.4, "median_speed_km_per_s": 2.7, "median_lifetime_ps": 2.2, "percent_of_heat_capacity_that_carries_half_the_heat": 0.82}, "frequency_below_which_heat_is_carried_cm-1": {"50%": 65, "90%": 437}, "percent_of_heat_by_frequency_cm-1": {"0 to 100": 65, "100 to 200": 11, "200 to 300": 8, "300 to 400": 6, "400 to 500": 2, "500 to 600": 2, "600 to 700": 1, "over 700": 5}, "percent_of_heat_by_branch": {"1": 23, "2": 26, "3": 15, "4": 1, "5": 1, "6": 1, "7 to 69": 34}, "modes_that_carry_the_most_heat": [{"branch": 1, "at": "q = (1/5, 0, 0)", "equivalent_wavevectors": 6, "frequency_cm-1": 30, "speed_km_per_s": 3.1, "lifetime_ps": 7.4, "percent_of_heat": 5.1}, {"branch": 2, "at": "q = (1/5, 0, 0)", "equivalent_wavevectors": 6, "frequency_cm-1": 34, "speed_km_per_s": 3.4, "lifetime_ps": 5.2, "percent_of_heat": 4.4}, {"branch": 3, "at": "q = (0, 0, 1/9)", "equivalent_wavevectors": 2, "frequency_cm-1": 49, "speed_km_per_s": 6.4, "lifetime_ps": 5.1, "percent_of_heat": 4.2}, {"branch": 3, "at": "q = (1/5, 0, 0)", "equivalent_wavevectors": 6, "frequency_cm-1": 52, "speed_km_per_s": 4.5, "lifetime_ps": 2.6, "percent_of_heat": 3.9}, {"branch": 2, "at": "q = (0, 1/5, 1/9)", "equivalent_wavevectors": 6, "frequency_cm-1": 39, "speed_km_per_s": 3.0, "lifetime_ps": 7.0, "percent_of_heat": 3.9}, {"branch": 1, "at": "q = (0, 1/5, 1/9)", "equivalent_wavevectors": 6, "frequency_cm-1": 38, "speed_km_per_s": 2.8, "lifetime_ps": 7.4, "percent_of_heat": 3.5}, {"branch": 3, "at": "q = (0, 1/5, 1/9)", "equivalent_wavevectors": 6, "frequency_cm-1": 72, "speed_km_per_s": 5.1, "lifetime_ps": 2.1, "percent_of_heat": 3.3}, {"branch": 2, "at": "q = (1/5, 1/5, 1/9)", "equivalent_wavevectors": 12, "frequency_cm-1": 60, "speed_km_per_s": 2.7, "lifetime_ps": 4.3, "percent_of_heat": 3.0}], "heat_capacity_weighted_anharmonic_linewidth_percent_of_frequency": 4.5, "cubic_forces_at_classical_thermal_displacements_percent_of_harmonic": 20, "four_phonon_percent_of_heat_carrying_phonons_scattering": 22, "tunnelling_percent_of_conductivity": 43}, "structure": {"cell": {"a": 8.234, "c": 5.006}, "sites": [["Sr", "3e", 0.4263, 0, 0], ["Al", "3f", 0.742, 0, 0.5], ["Ta", "1a", 0, 0, 0], ["Si", "2d", "1/3", "2/3", 0.4711], ["O", "2d", "1/3", "2/3", 0.79], ["O", "6g", 0.1032, 0.2231, 0.7638], ["O", "6g", 0.1651, 0.694, 0.3415]], "relaxed_in": "r²SCAN", "starting_structure": "a calculated one from the Materials Cloud three-dimensional crystals database, as copied in the data set Massive Atomic Diversity"}, "ground_state": {"method": "r²SCAN", "program": "dft", "energy_above_hull_meV_per_atom": 0, "magnetic_order": "none"}, "notes_on_the_results": {"notes": ["The conductivity would be 19% higher without four-phonon scattering, and unchanged in the relaxation-time approximation.", "Our own correction for the longest sound waves, which phono3py's mesh samples poorly, gives 9% of the conductivity.", "Tunnelling isn't calculated again for the mean values without four-phonon scattering, with one isotope of each element and in grains, but is held at 0.75 W/(m K).", "By the fitted force constants, the lowest optical mode at Γ is 76 cm⁻¹, with 75% of its kinetic energy on O (72% on O3) and 17% on Sr; and the lowest mode of the waves that double the cell, at M, is 62 cm⁻¹, moving the atoms mostly perpendicular to c, with 38% of its kinetic energy on Ta, 29% on Sr and 23% on O (15% on O2).", "At 600 K its phonons are strongly damped. Heat then also shifts their frequencies, which is left out, and can change the value by a third or more.", "A separate calculation of its harmonic spectrum, by frozen waves, found no imaginary mode at its own wavevectors."]}, "run_times": {"this_property": ["Drawing of randomly displaced supercells: 2 s on 4 vCPUs (AMD EPYC).", "r²SCAN single point, 56 runs: from 9 s (69 atoms, 6 k-points) to 34 s (115 atoms, 2×2×2 k-mesh) on 16 vCPUs, summing to 14 min.", "r²SCAN single point, 10 runs: from 21 s to 25 s (both of those: 69 atoms, 4 k-points) on 4 vCPUs (AMD EPYC), summing to 3.9 min.", "r²SCAN DFPT permittivity and Born charges with their ground state (23 atoms, 36 k-points, further k-points of its own for the field's response): 13 s on 16 vCPUs (AMD EPYC).", "phono3py and FourPhonon, phonon Boltzmann transport with three-phonon scattering and randomly sampled four-phonon processes, after a fit of force constants to given forces (23 atoms, 225 three-phonon q-points): 4.4 min on 16 vCPUs (AMD EPYC).", "Together these used 5.3 vCPU-hours."]}}